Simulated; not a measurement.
{"formula": "Ti8Al", "space_group": "I4/mmm", "property": "relaxed structure and formation energy", "method": {"name": "r²SCAN", "program": "dft", "known_error": "On alloys and other crystals with few anions or none in our tests, it missed measured formation enthalpies by 0.05 eV per atom and volumes by 1.5% on average. Its competing phases and elements may have used any of our builds. Put on one zero, their energies agreed within 0.13 meV per atom in nine of ten, but about one magnetic run in fifty ended in another state."}, "notes": ["A learned potential took the relaxation's first steps, and DFT finished it. No distortion of lower symmetry was looked for, except any that an order of spins or orbitals brings, so the crystal may be unstable against one.", "The hull is built from a list of measured and predicted phases of these elements, in the same method. Most of those were relaxed by a learned potential and then loosely by DFT, which in a few left the potential's cell as it was.", "In our tests the cohesive energies of 22 transition metals missed by 0.4 eV per atom on average, and a compound carries its elements' errors in proportion.", "The states at the Fermi level are averaged over about 0.1 eV.", "A label such as Ti1 counts that element's sites, in the structure's order.", "The formation energy is relative to ω-Ti (lower in r²SCAN than its usual form) and fcc Al.", "Our list of phases has no other structure of this formula, so none was compared."], "caution": "Some of these results are doubtful; see the notes after them.", "structure": {"cell": {"a": 8.779, "c": 3.995}, "sites": [["Ti", "8h", 0.3337, 0.3337, 0], ["Ti", "8i", 0.334, 0, 0], ["Al", "2a", 0, 0, 0]], "relaxed_in": "r²SCAN", "before_relaxation": {"source": "a calculated one from the Alexandria database", "space_group": "I4/mmm", "cell": {"a": 8.757, "c": 3.994}, "sites": [["Ti", "8h", 0.3339, 0.3339, 0], ["Ti", "8i", 0.3336, 0, 0], ["Al", "2a", 0, 0, 0]]}}, "values": {"formation_energy_eV_per_atom": -0.078, "energy_above_hull_meV_per_atom": 54, "cohesive_energy_eV_per_atom": 4.64, "band_gap_eV": 0.0, "states_at_fermi_level_per_eV_per_atom": 1.03, "unenhanced_sommerfeld_coefficient_mJ_per_K2_per_mol_of_atoms": 2.43, "density_g_per_cm3": 4.42, "volume_Å3_per_atom": 17.11, "magnetic_order": "antiferromagnetic", "kind_of_order_is_decided_in_this_method": false, "net_moment_μB_per_formula_unit": 0.0, "dimensions_of_bonding": 3, "is_polar": false, "nearest_neighbours_Å": {"Ti–Al": 2.87, "Ti–Ti": 2.87}, "neighbours": {"Ti1": "2 Al at 2.87 Å and 10 Ti (6 at 2.88, 2 at 2.92 and 2 at 2.93 Å) [cuboctahedron]", "Ti2": "11 Ti at 2.87 to 2.93 Å and 1 Al at 2.93 Å [cuboctahedron]", "Al": "12 Ti (8 at 2.87 and 4 at 2.93 Å) [cuboctahedron]"}, "shortest_distances_of_other_pairs_Å": {"Al–Al": 4.0}, "lowest_mixture_of_other_formulas": [{"formula": "Ti", "share_of_atoms": 0.556}, {"formula": "Ti3Al", "space_group": "P6_3/mmc", "share_of_atoms": 0.444, "formation_energy_eV_per_atom": -0.296, "structure_is_from": "the Materials Project"}], "energy_above_that_mixture_meV_per_atom": 54}, "notes_on_the_results": {"notes": ["The relaxed crystal is itself among the listed phases, one from Alexandria.", "The magnetic order is undecided, since the lowest states are too close to rank with confidence. DFT often gives a metal weak moments that the real one lacks, so this one's may not be real."]}, "run_times": {"relaxation_and_ground_state": ["The learned potential PET-MAD, first guess at the structure, which DFT may not use (9 atoms): 13 s on 4 vCPUs (AMD EPYC).", "r²SCAN single point, 12 runs: from 7 s (9 atoms, 192 k-points, light settings) to 45 s (18 atoms, 96 k-points, spin-polarised, light settings) on 4 vCPUs (AMD EPYC), summing to 5.1 min.", "r²SCAN single point, 2 runs (spin-polarised): 24 s (18 atoms, 96 k-points, light settings) and 32 s (9 atoms, 648 k-points) on 16 vCPUs (AMD EPYC).", "r²SCAN relaxation, 3 runs (9 atoms): from 8 s (320 k-points, 6 steps) to 75 s (648 k-points, spin-polarised, 4 steps) on 16 vCPUs (AMD EPYC), summing to 91 s.", "r²SCAN single point with band energies (9 atoms, 648 k-points, bands at 231 k-points, spin-polarised): 55 s on 16 vCPUs (AMD EPYC).", "Together these used 75 vCPU-minutes."]}}